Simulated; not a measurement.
{"formula": "ZnGa6Sn", "space_group": "P4/mmm", "property": "optical response and colour of a metal", "method": {"name": "r²SCAN", "program": "dft", "known_error": "In our tests on 21 metals, its reflectance near 633 nm missed the measured one by 4 percentage points in the median, but by 19 to 28 in copper, TiN and AuAl₂, and in an earlier test by 38 in VN."}, "notes": ["The spectrum is that of independent particles, without local fields or spin–orbit coupling. The free electrons' damping isn't calculated, but taken as 0.1 eV. The transitions between bands are smeared by 0.1 eV, and their lifetimes, which would smooth peaks and dips, are left out.", "A reflectance is a flat surface's at normal incidence, and the colour is that of its mirror reflection in daylight. They and ε are means over polarisations. The film is free-standing and has that mean ε, and the sunlight is AM1.5G. The sphere is far smaller than the wavelength, and a value for a range is a mean over photon energy.", "The lowest plasmon is taken as the first energy at which ε₁ rises through zero with an ε₂ under 2, or under 5 if that zero is sharp. The strongest peak of energy loss can lie far higher. Over 8 eV ε₁ often grazes zero, so the plasmon can be many eV wide, and another zero could have counted. Its energy hasn't been tested against measurement.", "The remaining notes are on the crystal's structure and ground state.", "r²SCAN puts grey tin, the reference for Sn, about 0.1 eV per atom too far below white tin, the metal (against the real difference in Mehl et al., arXiv:2010.07168). So a metal's formation energy can be about 0.1 eV too high for each Sn atom, as our fit to measured intermetallics also finds, with a wide scatter. That changes its energy above the hull only where elemental Sn is a competing phase."], "caution": "The crystal's structure or ground state is in some doubt; see the notes after the results.", "values": {"unscreened_plasma_energy_of_free_electrons_eV": 10.71, "least_unscreened_plasma_energy_over_polarisations_eV": 10.55, "polarisation_of_plasmon_and_onset": "none, as they are those of the mean ε", "lowest_plasmon_eV": 13.62, "interband_onset_eV": null, "reflectance_percent": {"450 nm": 92, "550 nm": 92, "633 nm": 92, "650 nm": 92}, "permittivity_at_633_nm": {"ε1": -57, "ε2": 21}, "interband_ε2": {"0.5 eV": 172, "0.75 eV": 101, "1 eV": 65, "1.25 eV": 57, "1.5 eV": 46, "2 eV": 18, "3 eV": 5.2, "5 eV": 1.0}, "plasmonic_quality_−ε1/ε2_at_633_nm": 2.8, "colour_CIELAB": {"L*": 97, "a*": 0, "b*": 0, "C*": 0}, "sunlight_absorbed_by_an_opaque_piece_percent": 8, "daylight_through_a_10_nm_film_percent": 9, "width_of_hyperbolic_range_eV": 0.0, "absorption_of_a_small_sphere_in_water_um2_per_um3": {"400 to 700 nm": 2.2, "700 to 1350 nm": 0.72}, "mean_interband_ε2_from_800_to_2500_nm": 79}, "structure": {"cell": {"a": 4.193, "c": 8.542}, "sites": [["Zn", "1a", 0, 0, 0], ["Ga", "1c", 0.5, 0.5, 0], ["Ga", "1d", 0.5, 0.5, 0.5], ["Ga", "4i", 0, 0.5, 0.227], ["Sn", "1b", 0, 0, 0.5]], "relaxed_in": "r²SCAN", "starting_structure": "a calculated one from the Alexandria database"}, "ground_state": {"method": "r²SCAN", "program": "dft", "energy_above_hull_meV_per_atom": 171, "magnetic_order": "none"}, "notes_on_the_results": {"notes": ["The free electrons' plasma energy is 10.71 eV (10.8 across c and 10.5 along c). With the transitions between bands, the lowest plasmon lies at 13.62 eV, where the mean ε₁ rises through zero and ε₂, with the free electrons' part, is 0.13.", "The mean ε₂ of the transitions between bands is already over 1 at 0.3 eV, the lowest energy that is looked at, so no onset is given. A clear window, in which it stays under 1 just above the plasmon, is looked for only where the plasmon lies under 5 eV.", "The absorption of a small sphere of it in water has no strong, clear peak between 0.5 and 5 eV, but rises to 24 μm² per μm³ by 5 eV. The sphere's plasmon needs ε₁ near −3.5 and a small ε₂.", "The remaining notes are on the crystal's structure and ground state.", "Started from a learned potential's guess instead, DFT relaxes the crystal into another form, with space group P4/mmm and 18.79 Å³ per atom, which is 4 meV per atom lower."]}, "run_times": {"this_property": ["r²SCAN single point with independent-particle optics (8 atoms, 384 k-points, 192-point k-mesh for the optics, 101 bands, k·p interpolation between the k-points): 2.6 min on 4 vCPUs (Intel Xeon)."]}}